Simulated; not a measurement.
{"fragment": "cyclo[CCHCHCHCH]", "formula": "C5H4", "face": "Rh(100)", "about": "Part of a network of reactions for the thermal atomic layer deposition of Rh on itself. The slab was cut from the crystal at rev-vdW-DF2's lattice (a = 3.811 Å), and is 7.6 Å thick, with its lowest 60% of atoms held. In rev-vdW-DF2 its surface energy is 14% above that of the lowest face that was tried, (111). In rev-vdW-DF2's tests of this slab with Cl, CO and an adatom, a finer k-mesh than the energies' moved an energy of adsorption by up to 0.01 eV (0.6%), a wider cell (where the site was the same) by 0.007 eV (0.4%), and more held layers by 0.02 eV (1.1%), where the percentages are of those energies' mean size.", "method": "Plane-wave PAW DFT. rev-vdW-DF2 made the structures and vibrations, from starts that learned potentials proposed, and r²SCAN+rVV10, optB88-vdW and RPBE are single points on those structures. optB88-vdW is close kin to rev-vdW-DF2, so their agreement shows little, and RPBE has no dispersion, so it binds large fragments too weakly. A star marks what is adsorbed. Each fragment is alone in its cell on a clean face, where a film that grows is crowded and rough. Energies are electronic, with no zero-point energy unless they say so. The slab is Rh80, with its lowest 48 atoms held, in a cell of 1.16 nm² by 22.5 Å, with a dipole correction. Its k-mesh is 2×2 shifted for structures and 3×3 for energies, which are extrapolated from a Gaussian smearing of 0.2 eV. Each energy had a search for lower electronic states. rev-vdW-DF2's also tested for a magnet, and the other methods have spin only where it found one. Free molecules and solids were relaxed in rev-vdW-DF2 too, in cells and meshes of their own, and each method has one cutoff for them and the slab. Atoms count as bonded within 1.22 times the sum of their covalent radii plus 0.1 Å, and hollows of different stacking aren't told apart. Wavenumbers are with the slab held still, so by the reduced mass the stretch of a bond to one of its atoms is too low, by up to about half where that atom is much the lighter.", "search": "The learned potential PET-MAD relaxed 112 starts, which were made by docking it at random sites. It then tried 96 changes to the lowest. Another learned potential relaxed 144 more starts. DFT relaxed 4 of the proposed structures.", "known_errors": ["Against 9 binding energies of H, O and small molecules on Ru, Rh and Ir, derived from measurements, the mean absolute error was 0.33 eV (29% of the mean size) in rev-vdW-DF2, 0.49 (43%) in r²SCAN+rVV10, 0.33 (29%) in optB88-vdW and 0.29 (25%) in RPBE. In rev-vdW-DF2, all of them were too strong. RPBE's error is mostly that of NH₃ and two alkanes, which it binds too weakly or not at all. In rev-vdW-DF2, 7 differences between them of over 0.2 eV (0.61 on average) were 25% off, and 100% had the right sign. So rev-vdW-DF2 missed our pass mark (0.2 eV and 25%, with differences under 50% off and 85% right in sign). Trends between faces are barely tested. No measured case had a halogen, a precursor or a large ligand, or was on Mo or a compound.", "A random 75 early fragments were searched again, about three times as hard and from another seed. In rev-vdW-DF2 that found a state over 0.1 eV lower (3% of a mean formation energy) in 6 of them, by at most 0.8 eV. The larger ones among them had had about 50 to 65 starts on PET-MAD, where later ones have 112."], "first_starts_that_became_something_else_on_PET-MAD": {"cyclo[CCCHCHCH]* + H*": 4, "cyclo[CCHCCHCH]* + H*": 2}, "formation_energy_eV": {"reaction": "5 CH4(g) → cyclo[CCHCHCHCH]* + 8 H2(g)", "rev-vdW-DF2": 4.5, "r²SCAN+rVV10": 4.98, "optB88-vdW": 4.57, "RPBE": 6.34, "range": "1.84 eV, 36% of their mean size (0.48 eV without RPBE)", "signs": "agree"}, "in_rev-vdW-DF2": {"bonded": "C to 1 Rh (×5)", "bonds_to_the_slab_Å": {"C1–Rh(s)": [1.94], "C2–Rh(s)": [2.11], "C4–Rh(s)": [2.26], "C6–Rh(s)": [2.25], "C8–Rh(s)": [2.11]}, "own_bonds_Å": {"C1–C2": 1.47, "C2–H3": 1.1, "C2–C4": 1.47, "C4–H5": 1.09, "C4–C6": 1.43, "C6–H7": 1.09, "C1–C8": 1.47, "C6–C8": 1.47, "C8–H9": 1.1}, "bader_charge_e": -0.26, "bader_charges_e": {"C1": -0.15, "C2": -0.11, "H3": 0.08, "C4": -0.09, "H5": 0.07, "C6": -0.09, "H7": 0.07, "C8": -0.11, "H9": 0.08}, "work_function_eV": {"clean": 5.37, "with_it": 4.79}, "d_band_centre_of_the_bonded_atoms_when_clean_eV": -1.69, "largest_move_of_a_slab_atom_Å": 0.2, "wavenumbers_cm-1": "88 142 144 288 340 405 577 579 675 736 754 776 791 866 929 940 995 1027 1066 1205 1211 1291 1342 3025 3027 3095 3107", "poses_and_their_eV_above_it_on_the_structures_mesh": [["C to 1 Rh (×5)", 0.0], ["C to 2 Rh (×2); C to 1 Rh (×3)", 0.0]], "structure_Å": "C1 0.00 0.00 1.72; C2 1.42 0.27 2.00; H3 1.74 1.19 2.50; C4 2.06 -1.03 2.24; H5 3.05 -1.14 2.67; C6 1.05 -2.04 2.24; H7 1.18 -3.03 2.68; C8 -0.26 -1.42 2.00; H9 -1.17 -1.76 2.51; Rh(s) -0.83 0.82 0.17; Rh(s) 1.92 0.77 0.02; Rh(s) 1.96 -1.97 0.19; Rh(s) -0.77 -1.92 0.02"}, "run_times": ["a search for a fragment's poses with the learned potential PET-MAD (89 atoms): 500 s on 16 vCPUs (AMD EPYC).", "relaxations with a learned potential, and not DFT (89 atoms): 17 s on one shared H100.", "rev-vdW-DF2 relaxation of a slab, 5 runs (80 to 89 atoms): 67 to 227 s each on 16 vCPUs (AMD EPYC, Intel Xeon).", "rev-vdW-DF2 single point on a slab, with a search for lower electronic states, 4 runs (80 to 89 atoms): 26 to 765 s each on 16 vCPUs (AMD EPYC, Intel Xeon).", "r²SCAN+rVV10 single point on a slab, with a search for lower electronic states, 2 runs (80 to 89 atoms): 215 to 309 s each on 16 vCPUs (Intel Xeon).", "optB88-vdW single point on a slab, with a search for lower electronic states, 2 runs (80 to 89 atoms): 98 to 128 s each on 16 vCPUs (Intel Xeon).", "RPBE single point on a slab, with a search for lower electronic states, 2 runs (80 to 89 atoms): 41 to 95 s each on 16 vCPUs (AMD EPYC, Intel Xeon).", "rev-vdW-DF2 force constants of an adsorbate by finite differences in the DFT code, 2 runs (89 atoms): 917 to 954 s each on 16 vCPUs (Intel Xeon)."]}